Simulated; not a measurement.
{"formula": "RhIr", "space_group": "R-3m", "property": "Bader charges", "method": {"name": "r²SCAN, with Bader's analysis of the density", "program": "our DFT code", "known_error": "In our tests on over 100 crystals, our DFT code's and VASP's mean charges of an element differed by 0.01 e in the median, and by about 0.3 e at most, in perchlorates, where our DFT code's match a calculation with all the electrons."}, "notes": ["A Bader charge is not an oxidation state: in a salt it's usually smaller, and in an alloy it also counts how the atoms share the space.", "Our own script averages the atoms' charges, and gives any maximum of the density on a bond between two like atoms of a non-metal or metalloid to those atoms.", "Electrons between the atoms, as in an electride, count as an atom's unless the density has a maximum there.", "The values leave out spin–orbit coupling."], "values": {"mean_charges_e": {"Rh": 0.1, "Ir": -0.1}, "mean_basin_volumes_Å3": {"Rh": 13.2, "Ir": 14.7}}, "structure": {"cell": {"a": 2.702, "c": 13.234}, "sites": [["Rh", "3a", 0, 0, 0], ["Ir", "3b", 0, 0, 0.5]], "relaxed_in": "r²SCAN", "starting_structure": "a calculated one from the Materials Project"}, "ground_state": {"method": "r²SCAN", "program": "our DFT code", "energy_above_hull_meV_per_atom": 2, "magnetic_order": "none"}, "run_times": {"this_property": ["Our DFT code, r²SCAN single point with Bader charges (2 atoms, 6,912 k-points): 9 s on 4 vCPUs (AMD EPYC)."]}}